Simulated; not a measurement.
{"formula": "Ag2In2SeS3", "space_group": "C2", "property": "point defect", "of": {"defect": "In vacancy"}, "method": {"name": "HSE06 supercell at one k-point, with the atoms held where r²SCAN+rVV10 left them after a search in PBEsol, and corrected for its size", "program": "VASP 6.6.1, with our DFT code for the band gap and the permittivities, and pydefect 0.10.1 for the correction", "known_error": "This sort of defect wasn't checked systematically, but donors' levels deeper than 0.1 eV were 0.3 eV from measured ones on average, and anion vacancies' 0.5 eV."}, "notes": ["Charges from +3 to −3 were calculated, in a supercell of 48 atoms whose images lie 10.9 Å apart. There, at one mean-value k-point, away from Γ, VASP relaxed 45 defect structures with PBEsol, and then, with r²SCAN+rVV10, the best at each charge that the defect held. A relaxation stops, often at its first step in the second functional, once it is predicted to gain under 4 meV more in the first or 8 meV in the second, and that gain is counted. One that runs out of steps may have up to 50 meV left. The size correction (after Kumagai and Oba) uses a static permittivity of 9.8 to 10.5 by axis.", "Only the nearest neighbours are listed, so longer bonds may be left out.", "The remaining notes are on the crystal's structure and ground state.", "r²SCAN+rVV10 puts Cu's and Ag's filled d levels too high, so such a compound's gap is typically 0.6 to 1.1 eV too narrow, and can close."], "caution": "Some of these results are doubtful; see the notes after them.", "structure": {"cell": {"a": 12.827, "b": 5.879, "c": 5.974, "beta": 117.4}, "sites": [["Ag", "4c", 0.1346, 0, 0.8647], ["In", "4c", 0.1251, 0.4866, 0.377], ["Se", "2a", 0, 0.7459, 0], ["S", "2b", 0, 0.2502, 0.5], ["S", "4c", 0.2479, 0.2338, 0.2631]], "relaxed_in": "r²SCAN+rVV10", "starting_structure": "a calculated one from the Open Quantum Materials Database"}, "values": {"host_band_gap_eV": 1.34, "stable_charges": null, "transition_levels": [{"charges": "+1/-1", "above_valence_band_eV": 0.52, "below_conduction_band_eV": 0.83}, {"charges": "-1/-3", "above_valence_band_eV": null, "below_conduction_band_eV": null}]}, "ground_state": {"method": "r²SCAN+rVV10", "program": "our DFT code", "energy_above_hull_meV_per_atom": 7, "magnetic_order": "none"}, "notes_on_the_results": {"notes": ["VASP then ran HSE06 on seven of the defect's structures and on the perfect cell, with the atoms held. Those are the states that were stable in r²SCAN or might become so, and the hybrid hasn't tested any other charge. The valence-band top is the perfect cell's highest level, moved by r²SCAN's step from its k-point to the true top, and the gap of 1.3 eV is HSE06's by our DFT code.", "A hybrid can put a charge's structures and spins in another order than r²SCAN+rVV10 does, and tends to favour bonds between anions. So any other one that r²SCAN+rVV10 had relaxed was to be repeated too, if by r²SCAN+rVV10's differences of energy it would come within 0.2 eV of being stable in HSE06, or within 0.8 eV where it has more such bonds than r²SCAN+rVV10's choice. That added one run, at a charge of +1, but that changes none of the stable states.", "The level (+1/−1) lies 0.52 eV above the valence-band top and 0.83 eV below the conduction-band bottom. It takes more than one electron at once (negative U), and there the charge 0 lies 0.10 eV higher.", "At a charge of −3, its 3 nearest S (at first 2.48 Å away) move about 0.2 Å inwards, and its nearest Se (at first 2.58 Å away) moves about 0.5 Å inwards. At a charge of −1, one Se atom nearby moves 1.1 Å towards the site, and then has 1 S at 2.26 Å, 1 Ag at 2.65 Å and 1 In at 2.66 Å. At a charge of +1, one S atom nearby moves 2.2 Å, into the empty site, and then has 1 S at 2.11 Å and 1 Se at 2.24 Å.", "At a charge of +1, 0 and −1 at least one starting structure didn't settle, or rearranged the whole cell, and is left out. At a charge of −1 or above, the vacancy's holes can bond the anions around it in many ways. So further starting structures brought those anions together, or moved one towards the empty site. The most promising new structures, if any, were also relaxed in r²SCAN+rVV10, and count where it finds them clearly lower. A still lower one isn't ruled out.", "Separate calculations, on this crystal or similar ones, suggest that, at a charge of −2 or −3, the vacancy may have a lower structure than this search found, in which an atom of another element has left its own site for the empty one. So the values that this is estimated to change most aren't given, and others may be off by some tenths of an eV. The other values and notes are for the structures that were found, which may persist behind a barrier that wasn't calculated."]}, "run_times": {"this_property": ["Our DFT code, r²SCAN single point, 2 runs (8 atoms): 11 s (48 k-points) and 28 s (200 k-points) on 4 vCPUs (AMD EPYC).", "Our DFT code, r²SCAN single point with band energies (8 atoms, 128 k-points, bands at 194 k-points): 14 s on 16 vCPUs (AMD EPYC).", "Our DFT code, r²SCAN single point with band energies, 2 runs (8 atoms): 16 s (128 k-points, bands at 5 k-points) and 19 s (5×5×5 k-mesh, bands at 4 k-points) on 4 vCPUs (AMD EPYC).", "Our DFT code, HSE06 single point with band energies (8 atoms, 75 k-points, bands at 1 k-point): 1.7 min on 16 vCPUs (AMD EPYC).", "Our DFT code, r²SCAN DFPT Γ-point phonons, permittivity and Born charges with their ground state (8 atoms, 200 k-points, further k-points of its own for the field's response): 1.9 min on 16 vCPUs (AMD EPYC).", "pydefect, finite-size charge corrections, 57 runs: 2 to 4 s each on 4 vCPUs, summing to 2.9 min.", "Its runs, timed or not, include those on the perfect crystal, and the semilocal search for the defect's structures."]}}